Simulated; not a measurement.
{"material": "amorphous SiO₂/largely crystalline HfO₂ with an oxide layer of 50% La and 50% Lu, at 10.9×10¹⁴ cations/cm²", "family": "thinner and thicker dipole layers between amorphous silica and largely crystalline hafnia", "design": {"dopant": "La", "codopant": "Lu", "share": 50, "cations": 12}, "added_cations_1e14_per_cm2": {"La": 5.44, "Lu": 5.44}, "method": "Learned potentials made this structure. NEP89 quenched the two films, and PET-MAD relaxed them, and then, with every mass set to 25 u, melted the middle of the stack at 5000 K, held it at 3200 K for 4.5 ps, cooled it to 1400 K in 9 ps and then to 100 K, and relaxed it. r²SCAN at 500 eV (PAW, Γ point, dipole correction) then relaxed it for up to 12 steps, towards 0.12 eV/Å. Atoms tagged 0 stayed where the potentials put them, and those tagged 2 moved as one body. The undoped stacks' and crystalline oxides' values were calculated beforehand in the DFT code, with the same PAW files. A threshold shift is the vacuum step of a blank, which is the same stack with a layer of HfO₂, less this stack's. The blank's layer has as many cations as this one. What HSE06 adds to the blank is taken from a blank with eight. No cell was tested for whether bonds still join the silica to the hafnia.", "check_against_measurements": "At this dose the method failed its check. With La, Al and Y, mean shifts from the blank were 0.37 V off, where predicting no shift gives 0.29, though the three came out in the measured order. From the stack with no layer, which wasn't the check's zero, they were 0.20 V off. The measured values were interpolated or scaled from other doses, and the other elements and quantities are unchecked at this one. Measured with La alone, in other stacks: −55 mV for each 10¹⁴/cm² (Suarez-Segovia et al., IEEE Electron Device Letters), and −0.35 V from a cap of unknown dose (Sato et al., VLSI Symposium 2008). No measured shift was compared for Lu.", "limits": "There is no silicon channel, gate metal or fixed charge, and the layer was put at the interface by hand. The potentials have no explicit long-range electrostatics. PET-MAD's energies favour large dipoles more than r²SCAN's do, so it probably exaggerates differences between layers. The slab's free faces can set its gap. The melt's height is fixed by an assumed volume for each oxide, which the added thickness mostly repeats.", "note": "This is one small glass. Its step scatters from glass to glass by 0.6 to 1.2 V, depending on the layer, so only the mean of many is a prediction. A state's shares are as the DFT code divides it among the atoms, and another division would give other shares.", "zero_of_the_shifts": "The blank only adds HfO₂ to HfO₂, which should shift nothing, yet its vacuum step lies 0.41 ± 0.05 V from that of the stack with no layer, for an unknown cause. So the zero of these shifts is unsure by about that much, and those from the blank were mostly more negative than the measured ones.", "threshold_shift_of_all_cells_V": {"mean": -0.626, "standard_error": 0.07, "cells": 127, "mean_from_the_stack_with_no_layer": -0.213}, "r2SCAN": {"vacuum_step_hafnia_less_silica_eV": -2.031, "slab_gap_eV": 4.033, "highest_filled_state_shares": {"Si": 0.02, "O": 0.94, "Hf": 0.0, "La": 0.01, "Lu": 0.02}, "lowest_empty_state_shares": {"Si": 0.0, "O": 0.37, "Hf": 0.32, "La": 0.31, "Lu": 0.0}, "threshold_shift_V": 0.426, "largest_force_left_eV_per_angstrom": 0.045, "dopants": {"La": {"effective_coordination_number": 5.29, "oxygen_bond_angstrom": 2.418, "share_of_its_oxygens_on_Si": 0.68, "share_of_its_oxygens_on_Hf": 0.32}, "Lu": {"effective_coordination_number": 5.78, "oxygen_bond_angstrom": 2.248, "share_of_its_oxygens_on_Si": 0.65, "share_of_its_oxygens_on_Hf": 0.38}}, "Si_O_Si_bridges": 35, "oxygens_on_one_Si": 26, "O_O_bonds": 0}, "structure_from_the_learned_potentials": {"cell_angstrom": [10.5, 10.5, 31.0], "elements": "Si Si Si O Si O Si O O O O Si Si Si Si O O Si O Si Si O O Si O Si O O Si O O Si O Si O Si Si O Si Si Si O O O O O O O O Si O O O O Si O O O O O O O O O O O O O O O O O O Hf Hf O O O O O O O O O Hf O O O O O O O O Hf O O O Hf O Hf O O Hf O Hf Hf Hf O O O Hf O O Hf Hf O O Hf O O Hf Hf O O O Hf Hf O O Hf Hf O Hf O O O O Hf Hf O O Hf O O O O O O La O O Lu O La Lu Lu O O O O O La O O Lu La O La La O O O Lu Lu", "tags": "101111000111011101011101101001101000010001110000010101001001000001010111211112112111222122212111221211221122222222112222112121111211212112121221111111111111111111111111111111", "positions_angstrom": [[1.844, 4.971, 14.657], [4.583, 10.281, 6.345], [4.424, 6.97, 10.793], [9.309, 0.169, 12.279], [5.537, 1.198, 16.257], [8.147, 3.824, 10.358], [7.96, 3.932, 8.731], [3.571, 0.845, 5.587], [2.392, 4.998, 7.849], [9.869, 2.689, 15.612], [5.775, 6.863, 9.876], [4.794, 5.61, 13.489], [2.43, 1.911, 6.104], [2.169, 1.298, 11.463], [7.35, 4.218, 13.892], [2.759, 0.817, 10.0], [4.439, 0.126, 7.948], [9.917, 1.732, 16.886], [9.932, 1.533, 7.603], [7.98, 0.069, 11.244], [0.08, 9.569, 11.972], [3.176, 6.462, 9.911], [4.771, 2.489, 9.126], [3.651, 9.536, 16.447], [8.297, 5.497, 13.489], [3.667, 1.329, 8.75], [4.281, 8.347, 11.567], [2.744, 3.464, 5.676], [8.448, 7.494, 6.902], [10.229, 8.482, 13.148], [8.169, 3.016, 13.122], [3.612, 7.319, 6.632], [2.089, 9.341, 16.446], [7.721, 10.218, 6.164], [0.664, 5.128, 5.983], [2.115, 6.365, 8.681], [6.062, 6.389, 8.371], [10.449, 8.876, 10.49], [2.249, 4.91, 6.224], [8.604, 1.15, 8.457], [9.87, 1.815, 6.0], [6.748, 1.004, 11.786], [5.633, 6.694, 14.3], [9.038, 6.716, 10.832], [9.361, 3.34, 5.662], [0.924, 1.578, 5.535], [7.606, 2.42, 8.272], [9.434, 7.773, 8.18], [8.337, 8.736, 5.862], [9.944, 7.463, 9.732], [4.711, 6.505, 7.51], [0.992, 2.426, 11.468], [7.852, 10.403, 7.776], [1.463, 10.404, 12.126], [9.651, 4.77, 6.406], [9.295, 4.494, 7.978], [4.717, 5.737, 11.858], [6.132, 10.405, 5.818], [3.072, 6.178, 5.576], [7.286, 9.184, 14.108], [4.128, 8.732, 6.046], [7.008, 7.414, 7.596], [8.808, 6.131, 6.072], [6.715, 4.896, 8.36], [2.352, 7.602, 7.642], [7.468, 9.069, 11.262], [8.712, 0.802, 5.42], [0.697, 6.456, 9.421], [2.51, 1.845, 7.731], [8.732, 0.788, 9.998], [3.593, 1.565, 12.246], [3.265, 5.387, 13.967], [8.608, 1.623, 25.506], [3.096, 6.932, 21.424], [8.4, 0.018, 21.452], [9.818, 3.377, 20.048], [1.846, 8.582, 21.668], [8.578, 3.374, 23.552], [6.66, 0.098, 16.667], [4.003, 0.685, 16.716], [0.924, 8.609, 25.58], [4.41, 8.58, 21.886], [7.19, 5.033, 21.64], [1.978, 1.665, 21.469], [4.732, 5.111, 24.036], [8.612, 8.615, 25.516], [8.575, 10.362, 23.56], [1.962, 5.098, 21.711], [5.852, 3.365, 23.74], [3.362, 1.616, 25.518], [8.581, 6.873, 23.551], [4.39, 3.608, 19.741], [0.608, 6.868, 23.751], [3.167, 3.397, 21.403], [6.475, 5.439, 18.152], [9.747, 5.1, 21.948], [3.364, 8.606, 25.506], [7.322, 6.864, 25.132], [1.545, 10.271, 19.851], [9.988, 5.119, 24.038], [9.776, 1.576, 21.89], [9.542, 6.502, 19.9], [7.317, 3.369, 25.132], [3.329, 6.845, 23.558], [8.368, 6.699, 21.5], [3.047, 10.259, 21.398], [9.988, 8.614, 24.049], [3.323, 10.368, 23.562], [3.324, 3.356, 23.552], [3.362, 5.102, 25.512], [9.989, 1.617, 24.044], [0.921, 1.617, 25.575], [0.919, 5.117, 25.57], [7.32, 10.366, 25.14], [5.469, 8.503, 19.327], [4.52, 8.613, 17.468], [0.6, 3.367, 23.754], [2.073, 10.363, 25.15], [6.173, 8.612, 25.564], [0.602, 10.364, 23.766], [8.355, 3.341, 21.421], [5.762, 5.215, 20.13], [6.167, 5.116, 25.562], [0.7, 1.8, 17.898], [8.609, 5.123, 25.503], [0.548, 5.076, 20.309], [7.417, 3.734, 17.597], [8.709, 7.053, 15.936], [4.431, 1.644, 21.839], [2.072, 6.859, 25.143], [0.421, 8.589, 20.023], [1.553, 6.861, 19.856], [4.732, 1.616, 24.042], [9.451, 8.603, 21.661], [6.17, 1.622, 25.565], [7.459, 4.037, 15.498], [6.878, 7.158, 20.267], [4.74, 8.61, 24.04], [0.523, 1.65, 20.075], [5.847, 10.366, 23.756], [9.557, 0.139, 19.814], [2.072, 3.363, 25.141], [5.854, 6.861, 23.742], [4.494, 5.132, 21.866], [7.245, 1.649, 21.594], [0.634, 4.469, 13.644], [1.798, 3.495, 19.663], [1.018, 6.18, 15.424], [4.894, 10.101, 12.853], [9.125, 4.781, 17.527], [5.63, 2.518, 17.24], [8.234, 7.603, 12.642], [9.626, 0.18, 16.301], [2.906, 2.888, 17.6], [9.92, 3.754, 11.956], [9.596, 5.019, 15.433], [5.773, 4.225, 13.436], [9.892, 8.492, 18.204], [4.382, 6.807, 19.804], [4.293, 10.139, 19.784], [4.42, 9.264, 15.027], [8.104, 0.898, 14.431], [5.778, 1.422, 14.684], [7.02, 9.943, 20.005], [6.262, 8.219, 15.727], [0.192, 8.418, 15.714], [8.509, 1.902, 17.771], [5.756, 3.025, 11.029], [5.692, 1.533, 19.876], [6.984, 8.342, 17.862], [7.102, 3.485, 19.675], [2.253, 3.915, 15.836], [8.386, 6.76, 18.065], [8.312, 10.076, 18.082]]}, "structure_after_r2SCAN": {"cell_angstrom": [10.5, 10.5, 31.0], "elements": "Si Si Si O Si O Si O O O O Si Si Si Si O O Si O Si Si O O Si O Si O O Si O O Si O Si O Si Si O Si Si Si O O O O O O O O Si O O O O Si O O O O O O O O O O O O O O O O O O Hf Hf O O O O O O O O O Hf O O O O O O O O Hf O O O Hf O Hf O O Hf O Hf Hf Hf O O O Hf O O Hf Hf O O Hf O O Hf Hf O O O Hf Hf O O Hf Hf O Hf O O O O Hf Hf O O Hf O O O O O O La O O Lu O La Lu Lu O O O O O La O O Lu La O La La O O O Lu Lu", "tags": "101111000111011101011101101001101000010001110000010101001001000001010111211112112111222122212111221211221122222222112222112121111211212112121221111111111111111111111111111111", "positions_angstrom": [[2.204, 4.884, 14.46], [4.583, 10.281, 6.345], [4.442, 6.85, 10.779], [9.408, 0.02, 12.184], [5.778, 1.013, 16.065], [8.187, 3.817, 10.335], [7.96, 3.932, 8.731], [3.571, 0.845, 5.587], [2.392, 4.998, 7.849], [10.189, 2.49, 15.329], [5.771, 6.908, 9.852], [5.123, 5.538, 13.281], [2.43, 1.911, 6.104], [2.218, 1.236, 11.436], [7.647, 4.028, 13.699], [2.812, 0.733, 9.984], [4.439, 0.126, 7.948], [10.244, 1.507, 16.581], [9.932, 1.533, 7.603], [8.067, -0.072, 11.165], [0.185, 9.451, 11.893], [3.153, 6.441, 9.923], [4.771, 2.489, 9.126], [3.877, 9.354, 16.297], [8.664, 5.241, 13.283], [3.667, 1.329, 8.75], [4.297, 8.119, 11.709], [2.744, 3.464, 5.676], [8.448, 7.494, 6.902], [10.379, 8.334, 13.038], [8.38, 2.815, 12.903], [3.612, 7.319, 6.632], [2.321, 9.189, 16.359], [7.721, 10.218, 6.164], [0.664, 5.128, 5.983], [2.115, 6.365, 8.681], [6.062, 6.389, 8.371], [10.55, 8.798, 10.406], [2.249, 4.91, 6.224], [8.604, 1.15, 8.457], [9.87, 1.815, 6.0], [6.82, 0.828, 11.724], [6.121, 6.667, 13.84], [9.097, 6.616, 10.793], [9.361, 3.34, 5.662], [0.924, 1.578, 5.535], [7.606, 2.42, 8.272], [9.434, 7.773, 8.18], [8.337, 8.736, 5.862], [9.963, 7.406, 9.697], [4.711, 6.505, 7.51], [1.06, 2.364, 11.373], [7.852, 10.403, 7.776], [1.543, 10.324, 12.086], [9.651, 4.77, 6.406], [9.295, 4.494, 7.978], [4.821, 5.498, 11.678], [6.132, 10.405, 5.818], [3.072, 6.178, 5.576], [7.544, 9.081, 14.004], [4.128, 8.732, 6.046], [7.008, 7.414, 7.596], [8.808, 6.131, 6.072], [6.715, 4.896, 8.36], [2.352, 7.602, 7.642], [7.609, 8.917, 11.147], [8.712, 0.802, 5.42], [0.685, 6.371, 9.379], [2.51, 1.845, 7.731], [8.79, 0.76, 9.975], [3.637, 1.509, 12.217], [3.669, 5.444, 13.97], [8.889, 1.354, 25.17], [3.389, 6.657, 21.078], [8.701, -0.24, 21.124], [10.116, 3.109, 19.729], [2.151, 8.306, 21.341], [8.859, 3.105, 23.216], [6.891, -0.093, 16.471], [4.269, 0.49, 16.573], [1.205, 8.34, 25.244], [4.725, 8.304, 21.542], [7.498, 4.777, 21.329], [2.274, 1.409, 21.131], [5.014, 4.842, 23.7], [8.893, 8.347, 25.18], [8.856, 10.094, 23.224], [2.247, 4.843, 21.377], [6.134, 3.096, 23.404], [3.644, 1.347, 25.182], [8.862, 6.604, 23.214], [4.69, 3.367, 19.437], [0.889, 6.599, 23.414], [3.457, 3.142, 21.071], [6.83, 5.212, 17.891], [10.048, 4.838, 21.616], [3.645, 8.338, 25.17], [7.603, 6.596, 24.796], [1.835, 10.003, 19.546], [10.269, 4.851, 23.701], [10.081, 1.308, 21.568], [9.849, 6.264, 19.584], [7.598, 3.1, 24.796], [3.61, 6.576, 23.222], [8.67, 6.442, 21.174], [3.33, 10.008, 21.067], [10.269, 8.346, 23.713], [3.604, 10.099, 23.225], [3.605, 3.087, 23.216], [3.643, 4.834, 25.176], [10.27, 1.348, 23.708], [1.202, 1.348, 25.238], [1.2, 4.848, 25.234], [7.601, 10.098, 24.804], [5.765, 8.253, 19.075], [4.79, 8.392, 17.239], [0.882, 3.098, 23.418], [2.354, 10.094, 24.813], [6.454, 8.344, 25.228], [0.883, 10.095, 23.43], [8.652, 3.075, 21.094], [6.073, 4.962, 19.829], [6.448, 4.847, 25.225], [1.024, 1.563, 17.589], [8.89, 4.855, 25.167], [0.834, 4.817, 19.972], [7.774, 3.502, 17.346], [9.069, 6.797, 15.634], [4.715, 1.385, 21.519], [2.353, 6.59, 24.807], [0.726, 8.32, 19.701], [1.86, 6.598, 19.51], [5.013, 1.348, 23.706], [9.762, 8.346, 21.352], [6.451, 1.353, 25.229], [7.761, 3.815, 15.292], [7.151, 6.93, 20.022], [5.021, 8.342, 23.703], [0.821, 1.39, 19.74], [6.128, 10.097, 23.419], [9.848, -0.102, 19.488], [2.353, 3.094, 24.805], [6.135, 6.592, 23.405], [4.784, 4.878, 21.551], [7.55, 1.385, 21.277], [1.007, 4.481, 13.401], [2.096, 3.243, 19.353], [1.381, 5.993, 15.353], [4.922, 10.05, 12.706], [9.482, 4.537, 17.287], [5.924, 2.331, 17.031], [8.277, 7.45, 12.621], [9.936, -0.037, 16.016], [3.215, 2.722, 17.284], [10.056, 3.812, 11.766], [9.976, 4.803, 15.184], [6.059, 4.142, 13.299], [10.174, 8.258, 17.905], [4.677, 6.531, 19.473], [4.578, 9.893, 19.487], [4.594, 9.089, 14.848], [8.316, 0.768, 14.252], [5.944, 1.256, 14.495], [7.313, 9.692, 19.706], [6.46, 8.117, 15.513], [0.504, 8.218, 15.453], [8.836, 1.671, 17.472], [5.855, 2.918, 10.971], [5.989, 1.276, 19.556], [7.274, 8.095, 17.581], [7.403, 3.223, 19.394], [2.579, 3.678, 15.485], [8.711, 6.528, 17.732], [8.616, 9.838, 17.777]]}, "run_times": ["melt and quench of 2 cells with the learned potential PET-MAD, 64 runs (174 atoms): 2,757 to 5,370 s each on 4 vCPUs (AMD EPYC, Intel Xeon).", "r²SCAN relaxation, 128 runs (174 atoms): 119 to 1,285 s each on 16 vCPUs (AMD EPYC, Intel Xeon).", "HSE06 single point, 3 runs (174 atoms): 583 to 1,109 s each on 16 vCPUs (AMD EPYC, Intel Xeon)."]}